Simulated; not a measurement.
{"formula": "NbRuSi", "space_group": "Ima2", "property": "orbital make-up of the electronic states", "method": {"name": "r²SCAN, with Löwdin's projections of the states", "program": "our DFT code", "known_error": "In our tests on 61 crystals, our DFT code and VASP agreed within 0.05 eV on a centre and 1 point on a share nine times in ten, but another choice of orbitals often changes a share by 10 to 60% of itself, and typically moves a centre by 0.1 eV, or by 0.3 for an early metal's d and 0.7 for a metal's p."}, "notes": ["Our DFT code projects the states on free atoms' orbitals, made orthogonal by Löwdin's method, and our own script averages over energy, so counts and shares are approximate.", "A shell's centre is the mean energy of the middle 80% of its filled states, over all its element's atoms, and its marks are the means around their 10% and 90% points. Its count includes its share of the bonds, so a formally empty shell has one too.", "Energies are from the Fermi level, and states are counted down to −12 eV, or −17 for Nb 4d and Si 3p. A shell may have gaps between its marks, so its centre is a mean and needn't be a level. Weight in a distant band can pull a mark far out, and the centre too.", "Densities of states are of both spins, and are converged to about 5%, except beside narrow peaks and in dips. Those at the Fermi level are averaged over about 0.1 eV, so beside a steep edge they take in its tail.", "The rest of the states lies in shells that aren't named, such as most elements' outer s, or in no orbital, as between the atoms. Most metals' empty p shells aren't projected on, so their neighbours' counts and shares take in part of that weight.", "The remaining notes are on the crystal's structure and ground state.", "A real form can lie above another if it is made at high pressure or temperature. DFT can also misrank two forms, as r²SCAN puts rutile above anatase, and hcp Co above bcc."], "caution": "The crystal's structure or ground state is in some doubt; see the notes after the results.", "structure": {"cell": {"a": 7.241, "b": 11.189, "c": 6.501}, "sites": [["Nb", "4b", 0.25, 0.001, 0], ["Nb", "4b", 0.25, 0.2188, 0.3628], ["Nb", "4b", 0.25, 0.6964, 0.8764], ["Ru", "4a", 0, 0, 0.3342], ["Ru", "8c", 0.034, 0.624, 0.2042], ["Si", "4b", 0.25, 0.0294, 0.5853], ["Si", "8c", 0.003, 0.667, 0.5802]], "relaxed_in": "r²SCAN", "starting_structure": "a calculated one from the Materials Project"}, "values": {"filled_shells": {"Nb 4d": {"electrons_per_atom": 4.3, "centre_eV": -3.1, "lower_mark_eV": -6.6, "upper_mark_eV": -0.6}, "Ru 4d": {"electrons_per_atom": 7.4, "centre_eV": -3.2, "lower_mark_eV": -5.7, "upper_mark_eV": -1.1}, "Si 3p": {"electrons_per_atom": 2.8, "centre_eV": -4.24, "lower_mark_eV": -6.2, "upper_mark_eV": -1.7}}, "states_at_the_fermi_level_per_eV_per_atom": 0.63, "mean_states_per_eV_per_atom_in_ranges_from_the_fermi_level": {"−1.5 to 0 eV": 0.49, "−0.3 to 0 eV": 0.59, "0 to 0.3 eV": 0.92, "0 to 1.5 eV": 0.77}, "shares_at_the_fermi_level_percent": {"Nb 4d": 51, "Ru 4d": 39, "Si 3p": 5, "the rest": 5}, "states_at_the_fermi_level_per_eV_per_atom_of_its_element": {"Nb 4d": 0.98, "Ru 4d": 0.74, "Si 3p": 0.096}}, "ground_state": {"method": "r²SCAN", "program": "our DFT code", "energy_above_hull_meV_per_atom": 20, "magnetic_order": "none"}, "notes_on_the_results": {"notes": ["Within 1.5 eV of the Fermi level the density of states, per eV and atom and averaged over about 0.1 eV, is highest (0.95) at +0.20 eV. Within 1.5 eV of the Fermi level it is lowest (0.31) at −0.55 eV.", "The remaining notes are on the crystal's structure and ground state.", "The crystal lies 20 meV per atom above another structure of this formula, one built by analogy with a form of NbFeSi, in space group Pnma."]}, "run_times": {"this_property": ["Our DFT code, r²SCAN single point with density of states (18 atoms, 7×7×7 k-mesh, 12×12×12 k-mesh for the density of states): 1.9 min on 16 vCPUs (AMD EPYC)."]}}